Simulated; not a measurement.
{"formula": "C12H9BrN2O", "space_group": "P-1", "property": "effective masses", "method": {"name": "r²SCAN+rVV10 without spin–orbit coupling or phonons, as the bare bands' conductivity masses, averaged over each edge's carriers at 300 K", "program": "The DFT code and BoltzTraP2 26.3.1"}, "notes": ["A carrier's mass is the harmonic mean over directions.", "The distance to the next band is the least at one k-point, among the states within 0.1 eV of the edge.", "A density-of-states mass gives the effective density of states at 300 K, and can lie under the conductivity mass where a band isn't parabolic.", "Coordinates of k are in the reciprocal axes of the conventional cell.", "The remaining notes are on the crystal's structure and ground state.", "In a crystal of molecules, the gap in r²SCAN+rVV10 was typically 35 to 45% narrower than by G₀W₀ in our tests."], "structure": {"cell": {"a": 6.067, "b": 7.968, "c": 10.841, "alpha": 90.87, "beta": 88.45, "gamma": 78.92}, "sites": [["C", "2i", -0.0054, 0.0408, 0.2405], ["C", "2i", 0.0654, 0.9411, 0.3415], ["C", "2i", 0.0892, 0.4491, 0.3034], ["C", "2i", 0.1026, 0.4583, 0.7487], ["C", "2i", 0.1041, 0.6391, 0.0984], ["C", "2i", 0.1102, 0.7435, 0.9851], ["C", "2i", 0.1527, 0.0787, 0.1543], ["C", "2i", 0.2963, 0.4525, 0.247], ["C", "2i", 0.2926, 0.8805, 0.356], ["C", "2i", 0.3055, 0.5514, 0.1436], ["C", "2i", 0.3813, 0.0157, 0.1709], ["C", "2i", 0.4518, 0.9168, 0.2713], ["H", "2i", 0.0574, 0.0878, 0.5916], ["H", "2i", 0.0746, 0.3742, 0.3848], ["H", "2i", 0.1817, 0.9089, 0.7707], ["H", "2i", 0.2247, 0.2071, -0.0019], ["H", "2i", 0.2678, 0.4584, 0.7074], ["H", "2i", 0.3712, 0.1324, 0.7175], ["H", "2i", 0.4493, 0.377, 0.2813], ["H", "2i", 0.4632, 0.5602, 0.0976], ["H", "2i", 0.5048, 0.0492, 0.1064], ["O", "2i", 0.2887, 0.7556, 0.9331], ["N", "2i", 0.0971, 0.3664, 0.85], ["N", "2i", 0.0965, 0.1801, 0.0519], ["Br", "2i", 0.3931, 0.7435, 0.4933]], "relaxed_in": "r²SCAN+rVV10", "starting_structure": "a measured one from the Crystallography Open Database"}, "values": {"electron_mass_mₑ": 5.5, "electron_masses_by_direction_mₑ": {"at 8° from [01−1]": 4.1, "at 18° from [1−1−1]": 5.8, "at 27° from [111]": 7.7}, "electron_density_of_states_mass_mₑ": 4.0, "effective_density_of_conduction_states_at_300_K_per_cm3": 2e+20, "conduction_bottom_at": "zone-boundary point k = (0.5, 0.5, 0.5)", "distance_to_the_next_conduction_band_eV": 0.08, "hole_mass_mₑ": 3.2, "hole_masses_by_direction_mₑ": {"at 8° from [1−11]": 1.4, "at 21° from b": 5.1, "at 25° from the normal to the bc plane": 31}, "hole_density_of_states_mass_mₑ": 6.1, "effective_density_of_valence_states_at_300_K_per_cm3": 3.8e+20, "valence_top_at": "near k = (0.41, 0.25, −0.43)", "distance_to_the_next_valence_band_eV": 0.14}, "ground_state": {"method": "r²SCAN+rVV10", "program": "dft", "energy_above_hull_meV_per_atom": 259, "magnetic_order": "none"}, "notes_on_the_results": {"notes": ["The remaining notes are on the crystal's structure and ground state.", "Its volume ends 7% smaller than in the measured structure from which it began. The calculation leaves out thermal and zero-point expansion."], "on_the_method": {"known_error": "We have no test on crystals of molecules or on bands as narrow as its electrons' and holes', whose masses depend strongly on the functional, and whose real carriers often hop as small polarons."}}, "run_times": {"this_property": ["r²SCAN+rVV10 single point with band energies, 7 runs (50 atoms, 24 k-points): from 7 s (bands at 1 k-point) to 37 s (bands at 320 k-points) on 16 vCPUs (AMD EPYC), summing to 2.5 min.", "BoltzTraP2, band interpolation and Boltzmann transport (50 atoms, 4 bands, 590 irreducible k-points): 30 s on 4 vCPUs (AMD EPYC).", "Together these used 43 vCPU-minutes."]}}